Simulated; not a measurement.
{"property": "adsorption energy", "adsorbate": "SiH2", "adsorbate_name": "silylene", "adsorbate_formula": "H2Si", "surface": "bare α-Al₂O₃(0001)", "series": ["Adsorption of SiHx on bare α-Al₂O₃(0001), changing the number of H", "Adsorption of SiH2 on bare oxides, changing the oxide", "Adsorption of SiH2 on α-Al₂O₃(0001), changing how the surface is ended"], "definition": "The energy of the slab with one adsorbate, less those of the relaxed clean slab and the free adsorbate, so that a negative one means binding. It has no zero-point, thermal or spin–orbit term.", "method": "Plane-wave PAW DFT, with a dipole correction and Gaussian smearing of 0.01 eV, extrapolated to none. r²SCAN+rVV10 relaxed the slabs at a cutoff of 570 eV with the Γ point. rev-vdW-DF2, RPBE-D3, HSE06-D3 and ωB97M-V are self-consistent single points on those structures, at 510 eV (570 for ωB97M-V). D3 is the dftd3 library's, with zero damping for RPBE and Becke–Johnson damping for HSE06. The free adsorbate is in a box, at Γ. The DFT code's cutoffs are the middle of a smooth edge, and its single points have its search for lower electronic states. The slab's runs have no spin, and that with the adsorbate was tested for a magnetic state.", "slab": "The slab was cut from the bulk crystal, with 4 Al–O₃–Al layers, of which the lowest is held. Its back is bare and relaxed. Its cell has 56 Al and 84 O, and one adsorbate on one side, which is 0.73 per nm².", "search": "The learned potential PET-MAD with D3 proposed poses from 80 starts and 24 further moves, and a second search proposed other sites for a product. DFT took a few steps in 8 trials, and went on to relax 5. The search was for the whole molecule, and didn't look for its reactions, whose products may lie much lower. Starts were put in contact, so a barrier may lie between the gas and a structure here.", "known_errors": "Against 25 measured energies of small molecules on bare MgO, TiO₂ and ZnO, r²SCAN+rVV10 passed our check. It missed them by 0.12 eV on average (20% of their mean), always binding too strongly, and changes between like cases by 0.08 eV (23%). The other methods' errors in the energies were 9% in rev-vdW-DF2, 17% in RPBE-D3, 24% in HSE06-D3 and 19% in ωB97M-V. None of those adsorbates had Si, so this case counts as unchecked. In 76 adsorptions of molecules on silicon and, less often, its oxide and nitride, mostly weak ones, the mean differences from our values corrected to CCSD(T) were 8% (0.05 eV) for r²SCAN+rVV10, 10% for rev-vdW-DF2, 12% for ωB97M-V, 15% for RPBE-D3 and 17% for HSE06-D3. In 70 random cases, two searches that were at least as thorough as this one differed by over 0.05 eV in five (by up to 1.2 eV, or about 50%), and in a sixth only one of them found a minimum with the molecule whole. So a lower structure is missed in a few per cent or more. In 25 cases, 1.3 to 2 times the area moved the energy by 0.02 eV on average (1%), and 0.19 at most. In 27 cases on nine crystalline faces, a slab half as thick again moved it by 0.01 eV on average (1%) and 0.08 at most, but on rutile TiO₂(110) the thickness moved it by up to 0.3 eV (12%).", "adsorption_energy_eV": {"r²SCAN+rVV10": -2.51, "rev-vdW-DF2": -2.27, "RPBE-D3": -2.24, "HSE06-D3": -2.51, "ωB97M-V": -2.24}, "agreement": "The 5 functionals agree on the sign. They span 0.27 eV, or 11% of r²SCAN+rVV10's value.", "lower_product_from_another_start": {"about": "So in r²SCAN+rVV10 the whole adsorbate is at best metastable. The barrier to this wasn't calculated and may be high, and other products may lie lower.", "binding": "It is split into Si (bonded to the surface's O) and 2 × H (bonded to the surface's Al). Within the adsorbate 2 Si–H bonds opened. Within the slab 2 Al–O bonds formed.", "energy_from_the_same_zero_eV": {"r²SCAN+rVV10": -3.56, "rev-vdW-DF2": -3.47, "RPBE-D3": -3.28, "HSE06-D3": -3.63, "ωB97M-V": -3.55}}, "in_r²SCAN+rVV10": {"geometry": {"about": "A bond here is a distance within 0.4 Å of the sum of two covalent radii, or 0.3 Å with H.", "binding": "Its Si is bonded to 1 Al and 1 O of the surface.", "bonds_to_the_surface": {"adsorbate Si (which had bonds to 2 H) to surface Al (which had bonds to 3 O)": {"ang": [2.32], "bond_index_ICOBI": [0.81]}, "adsorbate Si (which had bonds to 2 H) to surface O (which had bonds to 3 Al)": {"ang": [1.81], "bond_index_ICOBI": [0.62]}}, "height_of_its_lowest_Si_over_the_outermost_Al_and_O_ang": 1.86, "its_most_changed_bonds_free_and_adsorbed_ang": {"Si–H": [[1.523, 1.486], [1.523, 1.491]]}, "angles_free_and_adsorbed_deg": {"at its bonded Si": [[90.8], [104.7]]}, "largest_move_in_the_slab_but_for_H_ang": {"Al": 0.5}, "shortest_distance_to_its_periodic_images_ang": 10.24}, "parts_of_the_energy_eV": {"straining_the_slab": 1.17, "straining_the_adsorbate": 0.13, "joining_the_two_in_those_shapes": -3.81}, "rVV10's_term_within_the_whole_eV": -0.19, "bader_charges_e": {"net_on_the_adsorbate's_atoms": 0.12, "at_its_closest_bonds_before_and_after": {"surface Al (which had bonds to 3 O)": [2.55, 2.45], "adsorbate Si (which had bonds to 2 H)": [1.39, 1.51], "surface O (which had bonds to 3 Al)": [-1.71, -1.74]}}, "dipole_of_the_free_adsorbate_debye": 0.19, "shift_of_the_vacuum_level_on_adsorption_eV": 0.14, "vibrations": {"about": "Harmonic and unscaled. The slab is fixed but for atoms bonded to the adsorbate (unless 6.5 or more times as heavy as their partner), so some modes are partly the slab's. The zero-point change is with all of it fixed. The adsorbed list has only modes with over 12% of their kinetic energy on the adsorbate, so it may lack the Al–Si and Si–O stretching against the surface, in which mostly the slab's lighter atom moves. Modes against the surface are rough, and those under 100 cm⁻¹ aren't listed.", "free_per_cm": [2041, 2038, 1010], "adsorbed_per_cm": [2199, 2176, 972, 788, 684, 672, 473, 452, 375, 268, 229, 199, 105], "change_of_zero_point_energy_on_adsorption_eV": 0.17}, "other_relaxed_structures": [{"binding": "Its Si is bonded to 1 O of the surface.", "closest_bonds": ["adsorbate Si (which had bonds to 2 H) to surface O (which had bonds to 3 Al), 1.80 Å"], "energy_from_the_same_zero_eV": -2.51}], "structure": {"about": "In Å, from the slab's nearest atom, with z along the outward normal.", "cell_ang": [[12.576, 0.0, 0.0], [-6.288, 10.891, 0.0], [0.0, 0.0, 24.0]], "adsorbate": ["Si 0.03 -0.13 1.80", "H 1.23 0.64 2.24", "H 0.31 -1.53 2.21"], "nearest_atoms_of_the_slab": ["O 0.00 0.00 0.00", "Al -1.72 0.65 0.49", "O 1.62 -2.03 -0.14", "O 2.63 0.68 -0.13", "O -0.93 -2.42 -0.13", "O 0.73 2.61 -0.10", "Al 1.12 1.11 -1.00", "Al 2.95 -0.98 -0.01", "Al 0.23 -1.52 -1.32", "Al -0.67 -4.08 0.03", "O -2.86 -0.46 -0.15", "O -1.86 2.23 -0.13", "Al 2.02 3.69 0.04"]}}, "orbital_levels_from_the_vacuum_eV": {"about": "A thin slab's edges differ from a thick crystal's, and may be those of either face. An empty level within 1.2 eV of the vacuum is left out.", "r²SCAN+rVV10": {"clean_slab_over_the_whole_zone": {"highest_filled": -6.63, "lowest_empty": -1.29}, "free_adsorbate": {"highest_filled": -6.02, "lowest_empty": -3.78}, "with_the_adsorbate_on_the_mesh": {"highest_filled": -5.65, "lowest_empty": -1.45, "shares_of_those_on_the_adsorbate": [0.55, 0.11]}}, "HSE06": {"clean_slab_over_the_whole_zone": {"highest_filled": -7.37}, "free_adsorbate": {"highest_filled": -6.49, "lowest_empty": -3.48}, "with_the_adsorbate_on_the_mesh": {"highest_filled": -6.08, "lowest_empty": -1.31, "shares_of_those_on_the_adsorbate": [0.56, 0.08]}}}, "runs_below": "They are those on the slab with its adsorbate, and any that ran out of memory. The references' had like inputs, and are left out with their warnings. The first steps were stopped after six on purpose, which the DFT code can call a failure.", "run_times": ["search for poses with the learned potential PET-MAD-S 1.6.0 and D3 (143 atoms): 456 s on 16 vCPUs (AMD EPYC).", "r²SCAN+rVV10 first steps from several poses in the DFT code, 2 runs (143 atoms): 209 to 404 s each on 8 vCPUs (AMD EPYC, Intel Xeon).", "r²SCAN+rVV10 relaxation, 5 runs (143 atoms): 25 to 159 s each on 8 vCPUs (AMD EPYC, Intel Xeon).", "relaxations with a learned potential, and not DFT (143 atoms): 21 s on one shared H100.", "r²SCAN+rVV10 forces at displaced structures, for vibrations, in the DFT code (143 atoms): 503 s on 8 vCPUs (AMD EPYC).", "r²SCAN+rVV10 single point, 3 runs (143 atoms): 69 to 167 s each on 8 vCPUs (AMD EPYC).", "rev-vdW-DF2 and RPBE single points, 2 runs (143 atoms): 42 to 62 s each on 8 vCPUs (AMD EPYC).", "HSE06 single point, 2 runs (143 atoms): 11 to 12 s each on one H200.", "ωB97M-V single point, 2 runs (143 atoms): 15 to 16 s each on one H200."]}